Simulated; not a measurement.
{"formula": "K2LaTa5O15", "space_group": "P4/mbm", "property": "elastic stiffness", "method": {"name": "r²SCAN, from the stresses under strains of about 1% with the atoms relaxed, at 0 K", "program": "dft", "known_error": "In our tests of r²SCAN on semiconductors and insulators without moments, the bulk modulus was typically 6% from the measured one (167 crystals), and the shear modulus 4%, mostly too high (57)."}, "notes": ["The constants are the independent ones, in Voigt's notation, with x along a and y in the plane of a and b.", "The first three moduli are a polycrystal's, as Hill's means of Reuss's and Voigt's bounds, and they give the sound speeds and the Debye temperature. The hydrostatic bulk modulus is a single crystal's, in the limit of zero pressure. The minimum conductivity is Cahill's estimate of what vibrations alone would carry in the same solid fully disordered, at high temperature, and isn't the crystal's.", "An elastically stable crystal can still have unstable vibrations.", "The values leave out spin–orbit coupling.", "The remaining notes are on the crystal's structure and ground state.", "In a wide-gap oxide of Ti, V, Nb, Ta, Mo or W, the gap in r²SCAN is typically 0 to 15% below the measured edge of absorption, by our tests."], "values": {"bulk_modulus_GPa": 182, "shear_modulus_GPa": 106, "young_modulus_GPa": 267, "poisson_ratio": 0.26, "elastically_stable": true, "elastic_constants_GPa": {"C11": 324, "C12": 107, "C13": 83.6, "C33": 447, "C44": 79.3, "C66": 119}, "density_g_per_cm3": 7.26, "hydrostatic_bulk_modulus_GPa": 181, "bulk_modulus_bounds_GPa": [181, 183], "shear_modulus_bounds_GPa": [102, 110], "universal_anisotropy_index": 0.41, "bulk_over_shear_modulus": 1.71, "young_moduli_along_x_y_z_GPa": [281, 281, 414], "linear_compressibilities_along_x_y_z_per_TPa": [2.03, 2.03, 1.48], "longitudinal_sound_speed_km_per_s": 6.67, "transverse_sound_speed_km_per_s": 3.83, "mean_sound_speed_km_per_s": 4.25, "debye_temperature_K": 531, "minimum_lattice_thermal_conductivity_W_per_m_K": 1.4}, "structure": {"cell": {"a": 12.606, "c": 3.921}, "sites": [["K", "4g", 0.1696, 0.6696, 0], ["La", "2a", 0, 0, 0], ["Ta", "2c", 0, 0.5, 0.5], ["Ta", "8j", 0.0765, 0.2144, 0.5], ["O", "2d", 0, 0.5, 0], ["O", "4h", 0.2838, 0.7838, 0.5], ["O", "8i", 0.0776, 0.1947, 0], ["O", "8j", 0.0019, 0.6571, 0.5], ["O", "8j", 0.0615, 0.8667, 0.5]], "relaxed_in": "r²SCAN", "starting_structure": "a calculated one from the Materials Project"}, "ground_state": {"method": "r²SCAN", "program": "dft", "energy_above_hull_meV_per_atom": 0, "magnetic_order": "none"}, "run_times": {"this_property": ["r²SCAN relaxation in a fixed cell for the elastic constants, 5 runs (46 atoms, 32 k-points): from 17 s (1 step) to 41 s (6 steps) on 16 vCPUs, summing to 2.6 min."]}}